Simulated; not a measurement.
{"series": "Ions by the loss of H from GaHX2, in the gas", "what_changes": "the ligand X", "about": "These values are gathered from the members' own records, and the series may have further members that aren't given here. A pair of members is compared in the methods that have both. The methods disagree on it if two put it in opposite orders, each by more than any stated margin, and it's otherwise too close to tell if one is within that margin. Signs are counted likewise. A percentage is null where the mean size is within the margin. Agreement between methods doesn't show that they're right.", "quantities": [{"quantity": "the threshold at 0 K of dissociative attachment, with the electron on what is lost, in eV", "methods_and_checks": ["A threshold is the least energy that an electron has to bring for the parts at rest, with no barrier or resonance calculated, and a negative one means that the step gives out energy. Single points in PySCF, in a triple-zeta basis with diffuse functions (quadruple zeta for CCSD(T)), on ωB97X-D3(BJ) structures, with a shared spin–orbit shift and, unless the value is vertical, zero-point energy. A member may never have been made. Each ion has the lowest form that any start reached. Other isomers weren't searched for, and may lie lower. Thresholds of attachment aren't checked against measurements."], "members": [{"member": "e⁻ + GaHMe2 → GaMe2 + H⁻ (X = Me)", "ωB97M-V": 2.66, "PBE0-D3(BJ)": 2.7, "r²SCAN-D4": 2.64, "B2GP-PLYP-D3(BJ)": 2.84, "CCSD(T)": 2.74}, {"member": "e⁻ + GaHEt2 → GaEt2 + H⁻ (X = Et)", "ωB97M-V": 2.64, "PBE0-D3(BJ)": 2.67, "r²SCAN-D4": 2.61, "B2GP-PLYP-D3(BJ)": 2.81, "CCSD(T)": 2.71}, {"member": "e⁻ + GaHF2 → GaF2 + H⁻ (X = F)", "ωB97M-V": 2.62, "PBE0-D3(BJ)": 2.66, "r²SCAN-D4": 2.6, "B2GP-PLYP-D3(BJ)": 2.82, "CCSD(T)": 2.74}, {"member": "e⁻ + GaHCl2 → GaCl2 + H⁻ (X = Cl)", "ωB97M-V": 2.51, "PBE0-D3(BJ)": 2.55, "r²SCAN-D4": 2.49, "B2GP-PLYP-D3(BJ)": 2.7, "CCSD(T)": 2.61}, {"member": "e⁻ + GaHBr2 → GaBr2 + H⁻ (X = Br)", "ωB97M-V": 2.4, "PBE0-D3(BJ)": 2.44, "r²SCAN-D4": 2.38, "B2GP-PLYP-D3(BJ)": 2.58, "CCSD(T)": 2.5}, {"member": "e⁻ + GaHI2 → GaI2 + H⁻ (X = I)", "ωB97M-V": 2.27, "PBE0-D3(BJ)": 2.31, "r²SCAN-D4": 2.25, "B2GP-PLYP-D3(BJ)": 2.43, "CCSD(T)": 2.36}, {"member": "e⁻ + GaH(NH2)2 → Ga(NH2)2 + H⁻ (X = NH2, amido)", "ωB97M-V": 2.79, "PBE0-D3(BJ)": 2.82, "r²SCAN-D4": 2.74, "B2GP-PLYP-D3(BJ)": 2.98, "CCSD(T)": 2.87}, {"member": "e⁻ + GaH(NMe2)2 → Ga(NMe2)2 + H⁻ (X = NMe2, dimethylamido)", "ωB97M-V": 2.74, "PBE0-D3(BJ)": 2.76, "r²SCAN-D4": 2.66, "B2GP-PLYP-D3(BJ)": 2.92, "CCSD(T)": 2.8}, {"member": "e⁻ + GaH(OH)2 → Ga(OH)2 + H⁻ (X = OH, hydroxo)", "ωB97M-V": 2.61, "PBE0-D3(BJ)": 2.64, "r²SCAN-D4": 2.56, "B2GP-PLYP-D3(BJ)": 2.81, "CCSD(T)": 2.71}, {"member": "e⁻ + GaH(OMe)2 → Ga(OMe)2 + H⁻ (X = OMe, methoxo)", "ωB97M-V": 2.63, "PBE0-D3(BJ)": 2.65, "r²SCAN-D4": 2.56, "B2GP-PLYP-D3(BJ)": 2.82, "CCSD(T)": 2.74}], "agreement": {"margin": 0.05, "all methods": {"on_each_member's_sign": {"agree": 10, "disagree": 0}, "on_each_pair's_order": {"agree": 32, "disagree": 0, "too_close_to_tell": 13}}, "PBE0-D3(BJ) against ωB97M-V": {"on_each_member's_sign": {"agree": 10, "disagree": 0}, "on_each_pair's_order": {"agree": 34, "disagree": 0, "too_close_to_tell": 11}, "mean_difference": 0.033, "mean_absolute_difference_as_percent_of_the_mean_size": 1.3, "mean_absolute_difference_in_changes_between_members_as_percent_of_their_mean_size": 5.2}, "r²SCAN-D4 against ωB97M-V": {"on_each_member's_sign": {"agree": 10, "disagree": 0}, "on_each_pair's_order": {"agree": 32, "disagree": 0, "too_close_to_tell": 13}, "mean_difference": -0.038, "mean_absolute_difference_as_percent_of_the_mean_size": 1.5, "mean_absolute_difference_in_changes_between_members_as_percent_of_their_mean_size": 14.4}, "B2GP-PLYP-D3(BJ) against ωB97M-V": {"on_each_member's_sign": {"agree": 10, "disagree": 0}, "on_each_pair's_order": {"agree": 34, "disagree": 0, "too_close_to_tell": 11}, "mean_difference": 0.184, "mean_absolute_difference_as_percent_of_the_mean_size": 7.1, "mean_absolute_difference_in_changes_between_members_as_percent_of_their_mean_size": 8.3}, "CCSD(T) against ωB97M-V": {"on_each_member's_sign": {"agree": 10, "disagree": 0}, "on_each_pair's_order": {"agree": 34, "disagree": 0, "too_close_to_tell": 11}, "mean_difference": 0.091, "mean_absolute_difference_as_percent_of_the_mean_size": 3.5, "mean_absolute_difference_in_changes_between_members_as_percent_of_their_mean_size": 12.5}}}, {"quantity": "the threshold at 0 K of dissociative ionisation, in eV", "methods_and_checks": ["A threshold is the least energy that an electron has to bring for the parts at rest, with no barrier or resonance calculated, and a negative one means that the step gives out energy. Single points in PySCF, in a triple-zeta basis with diffuse functions (quadruple zeta for CCSD(T)), on ωB97X-D3(BJ) structures, with a shared spin–orbit shift and, unless the value is vertical, zero-point energy. A member may never have been made. Each ion has the lowest form that any start reached. Other isomers weren't searched for, and may lie lower. The check that follows covers only the members that are marked as within it. On 16 measured thresholds of dissociative ionisation (of halomethanes, three hydrides and three carbonyls), ωB97M-V is off by a mean of 0.25 eV (2.1%), which passes the limit of 3% that was set beforehand, as do its trends."], "members": [{"member": "e⁻ + GaHMe2 → GaMe2⁺ + H + 2 e⁻ (X = Me)", "ωB97M-V": 9.3, "PBE0-D3(BJ)": 9.19, "r²SCAN-D4": 9.32, "B2GP-PLYP-D3(BJ)": 9.22, "CCSD(T)": 9.41}, {"member": "e⁻ + GaHEt2 → GaEt2⁺ + H + 2 e⁻ (X = Et)", "ωB97M-V": 9.16, "PBE0-D3(BJ)": 9.01, "r²SCAN-D4": 9.14, "B2GP-PLYP-D3(BJ)": 9.05, "CCSD(T)": 9.25}, {"member": "e⁻ + GaHF2 → GaF2⁺ + H + 2 e⁻ (X = F)", "ωB97M-V": 12.64, "PBE0-D3(BJ)": 12.55, "r²SCAN-D4": 12.66, "B2GP-PLYP-D3(BJ)": 12.57, "CCSD(T)": 12.69}, {"member": "e⁻ + GaHCl2 → GaCl2⁺ + H + 2 e⁻ (X = Cl)", "ωB97M-V": 11.4, "PBE0-D3(BJ)": 11.31, "r²SCAN-D4": 11.44, "B2GP-PLYP-D3(BJ)": 11.31, "CCSD(T)": 11.45}, {"member": "e⁻ + GaHBr2 → GaBr2⁺ + H + 2 e⁻ (X = Br)", "ωB97M-V": 10.99, "PBE0-D3(BJ)": 10.88, "r²SCAN-D4": 11.01, "B2GP-PLYP-D3(BJ)": 10.87, "CCSD(T)": 11.02}, {"member": "e⁻ + GaHI2 → GaI2⁺ + H + 2 e⁻ (X = I)", "ωB97M-V": 10.45, "PBE0-D3(BJ)": 10.33, "r²SCAN-D4": 10.43, "B2GP-PLYP-D3(BJ)": 10.26, "CCSD(T)": 10.42}, {"member": "e⁻ + GaH(NH2)2 → Ga(NH2)2⁺ + H + 2 e⁻ (X = NH2, amido)", "ωB97M-V": 10.13, "PBE0-D3(BJ)": 10.03, "r²SCAN-D4": 10.17, "B2GP-PLYP-D3(BJ)": 10.08, "CCSD(T)": 10.23}, {"member": "e⁻ + GaH(NMe2)2 → Ga(NMe2)2⁺ + H + 2 e⁻ (X = NMe2, dimethylamido)", "ωB97M-V": 9.7, "PBE0-D3(BJ)": 9.57, "r²SCAN-D4": 9.66, "B2GP-PLYP-D3(BJ)": 9.56, "CCSD(T)": 9.71}, {"member": "e⁻ + GaH(OH)2 → Ga(OH)2⁺ + H + 2 e⁻ (X = OH, hydroxo)", "ωB97M-V": 11.14, "PBE0-D3(BJ)": 11.03, "r²SCAN-D4": 11.15, "B2GP-PLYP-D3(BJ)": 11.06, "CCSD(T)": 11.2}, {"member": "e⁻ + GaH(OMe)2 → Ga(OMe)2⁺ + H + 2 e⁻ (X = OMe, methoxo)", "ωB97M-V": 10.79, "PBE0-D3(BJ)": 10.66, "r²SCAN-D4": 10.75, "B2GP-PLYP-D3(BJ)": 10.64, "CCSD(T)": 10.81}], "agreement": {"margin": 0.05, "all methods": {"on_each_member's_sign": {"agree": 10, "disagree": 0}, "on_each_pair's_order": {"agree": 45, "disagree": 0}}, "PBE0-D3(BJ) against ωB97M-V": {"on_each_member's_sign": {"agree": 10, "disagree": 0}, "on_each_pair's_order": {"agree": 45, "disagree": 0}, "mean_difference": -0.114, "mean_absolute_difference_as_percent_of_the_mean_size": 1.1, "mean_absolute_difference_in_changes_between_members_as_percent_of_their_mean_size": 1.8}, "r²SCAN-D4 against ωB97M-V": {"on_each_member's_sign": {"agree": 10, "disagree": 0}, "on_each_pair's_order": {"agree": 45, "disagree": 0}, "mean_difference": 0.003, "mean_absolute_difference_as_percent_of_the_mean_size": 0.3, "mean_absolute_difference_in_changes_between_members_as_percent_of_their_mean_size": 2.9}, "B2GP-PLYP-D3(BJ) against ωB97M-V": {"on_each_member's_sign": {"agree": 10, "disagree": 0}, "on_each_pair's_order": {"agree": 45, "disagree": 0}, "mean_difference": -0.108, "mean_absolute_difference_as_percent_of_the_mean_size": 1.0, "mean_absolute_difference_in_changes_between_members_as_percent_of_their_mean_size": 4.0}, "CCSD(T) against ωB97M-V": {"on_each_member's_sign": {"agree": 10, "disagree": 0}, "on_each_pair's_order": {"agree": 45, "disagree": 0}, "mean_difference": 0.049, "mean_absolute_difference_as_percent_of_the_mean_size": 0.5, "mean_absolute_difference_in_changes_between_members_as_percent_of_their_mean_size": 4.2}}}, {"quantity": "the threshold at 0 K of dissociative attachment, with the electron on what remains, in eV", "methods_and_checks": ["A threshold is the least energy that an electron has to bring for the parts at rest, with no barrier or resonance calculated, and a negative one means that the step gives out energy. Single points in PySCF, in a triple-zeta basis with diffuse functions (quadruple zeta for CCSD(T)), on ωB97X-D3(BJ) structures, with a shared spin–orbit shift and, unless the value is vertical, zero-point energy. A member may never have been made. Each ion has the lowest form that any start reached. Other isomers weren't searched for, and may lie lower. Thresholds of attachment aren't checked against measurements."], "members": [{"member": "e⁻ + GaHMe2 → GaMe2⁻ + H (X = Me)", "ωB97M-V": 2.44, "PBE0-D3(BJ)": 2.4, "r²SCAN-D4": 2.43, "B2GP-PLYP-D3(BJ)": 2.42, "CCSD(T)": 2.41}, {"member": "e⁻ + GaHEt2 → GaEt2⁻ + H (X = Et)", "ωB97M-V": 2.35, "PBE0-D3(BJ)": 2.3, "r²SCAN-D4": 2.33, "B2GP-PLYP-D3(BJ)": 2.33, "CCSD(T)": 2.31}, {"member": "e⁻ + GaHF2 → GaF2⁻ + H (X = F)", "ωB97M-V": 0.45, "PBE0-D3(BJ)": 0.46, "r²SCAN-D4": 0.51, "B2GP-PLYP-D3(BJ)": 0.5, "CCSD(T)": 0.56}, {"member": "e⁻ + GaHCl2 → GaCl2⁻ + H (X = Cl)", "ωB97M-V": 0.16, "PBE0-D3(BJ)": 0.16, "r²SCAN-D4": 0.23, "B2GP-PLYP-D3(BJ)": 0.18, "CCSD(T)": 0.23}, {"member": "e⁻ + GaHBr2 → GaBr2⁻ + H (X = Br)", "ωB97M-V": 0.0, "PBE0-D3(BJ)": -0.01, "r²SCAN-D4": 0.07, "B2GP-PLYP-D3(BJ)": 0.01, "CCSD(T)": 0.06}, {"member": "e⁻ + GaHI2 → GaI2⁻ + H (X = I)", "ωB97M-V": -0.18, "PBE0-D3(BJ)": -0.18, "r²SCAN-D4": -0.1, "B2GP-PLYP-D3(BJ)": -0.14, "CCSD(T)": -0.11}, {"member": "e⁻ + GaH(NH2)2 → Ga(NH2)2⁻ + H (X = NH2, amido)", "ωB97M-V": 2.09, "PBE0-D3(BJ)": 2.06, "r²SCAN-D4": 2.07, "B2GP-PLYP-D3(BJ)": 2.08, "CCSD(T)": 2.09}, {"member": "e⁻ + GaH(NMe2)2 → Ga(NMe2)2⁻ + H (X = NMe2, dimethylamido)", "ωB97M-V": 1.81, "PBE0-D3(BJ)": 1.78, "r²SCAN-D4": 1.77, "B2GP-PLYP-D3(BJ)": 1.85, "CCSD(T)": 1.87}, {"member": "e⁻ + GaH(OH)2 → Ga(OH)2⁻ + H (X = OH, hydroxo)", "ωB97M-V": 1.28, "PBE0-D3(BJ)": 1.28, "r²SCAN-D4": 1.3, "B2GP-PLYP-D3(BJ)": 1.3, "CCSD(T)": 1.34}, {"member": "e⁻ + GaH(OMe)2 → Ga(OMe)2⁻ + H (X = OMe, methoxo)", "ωB97M-V": 1.14, "PBE0-D3(BJ)": 1.12, "r²SCAN-D4": 1.15, "B2GP-PLYP-D3(BJ)": 1.19, "CCSD(T)": 1.22}], "agreement": {"margin": 0.05, "all methods": {"on_each_member's_sign": {"agree": 9, "disagree": 0, "too_close_to_tell": 1}, "on_each_pair's_order": {"agree": 45, "disagree": 0}}, "PBE0-D3(BJ) against ωB97M-V": {"on_each_member's_sign": {"agree": 9, "disagree": 0, "too_close_to_tell": 1}, "on_each_pair's_order": {"agree": 45, "disagree": 0}, "mean_difference": -0.017, "mean_absolute_difference_as_percent_of_the_mean_size": 1.6, "mean_absolute_difference_in_changes_between_members_as_percent_of_their_mean_size": 2.0}, "r²SCAN-D4 against ωB97M-V": {"on_each_member's_sign": {"agree": 9, "disagree": 0, "too_close_to_tell": 1}, "on_each_pair's_order": {"agree": 45, "disagree": 0}, "mean_difference": 0.022, "mean_absolute_difference_as_percent_of_the_mean_size": 3.4, "mean_absolute_difference_in_changes_between_members_as_percent_of_their_mean_size": 4.4}, "B2GP-PLYP-D3(BJ) against ωB97M-V": {"on_each_member's_sign": {"agree": 9, "disagree": 0, "too_close_to_tell": 1}, "on_each_pair's_order": {"agree": 45, "disagree": 0}, "mean_difference": 0.018, "mean_absolute_difference_as_percent_of_the_mean_size": 2.4, "mean_absolute_difference_in_changes_between_members_as_percent_of_their_mean_size": 2.7}, "CCSD(T) against ωB97M-V": {"on_each_member's_sign": {"agree": 9, "disagree": 0, "too_close_to_tell": 1}, "on_each_pair's_order": {"agree": 45, "disagree": 0}, "mean_difference": 0.044, "mean_absolute_difference_as_percent_of_the_mean_size": 4.9, "mean_absolute_difference_in_changes_between_members_as_percent_of_their_mean_size": 4.6}}}]}